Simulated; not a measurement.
{"formula": "CsRb3KHg", "space_group": "P2_1/m", "property": "a calculation that gave no result", "of": {"calculation": "a search for hops in a learned potential", "settings": {"ion": "Rb", "by": "vacancy"}}, "method": {"name": "a search for hops in a learned potential, for the crystal as relaxed in r²SCAN", "program": "UPET 0.3.1, and the DFT code"}, "caution": "The crystal's structure or ground state is in some doubt; see the notes after the results.", "structure": {"cell": {"a": 11.872, "b": 5.309, "c": 15.168, "beta": 109.06}, "sites": [["Cs", "2e", 0.1654, 0.25, 0.2745], ["Rb", "2e", 0.1638, 0.25, 0.9435], ["Rb", "2e", 0.4917, 0.25, 0.8616], ["Rb", "2e", 0.6134, 0.25, 0.4138], ["K", "2e", 0.1037, 0.25, 0.6269], ["Hg", "2e", 0.7598, 0.25, 0.2096]], "relaxed_in": "r²SCAN", "starting_structure": "a calculated one from the Alexandria database"}, "ground_state": {"method": "r²SCAN", "program": "dft", "energy_above_hull_meV_per_atom": 26, "magnetic_order": "antiferromagnetic", "kind_of_order_is_decided_in_this_method": false}, "notes_on_the_results": {"notes": ["No barrier is given for Rb by vacancies, since the lowest path that was found between Rb's own sites needs a hop of 5.07 Å, while K's lie 4.48 Å from them, so that a cycle of jumps through those, which isn't tried, may be lower. So DFT had no sound path to calculate. The search ran in the learned potential PET-OMat, in a supercell of 72 atoms that repeats every 15.2 Å, with the crystal's lattice held. The vacancy and its saddles were then relaxed again in a cell of 288 atoms (28.6 Å), whose energies are given. The vacancy is lowest at Rb3. It is 0.15 eV higher at Rb1 and 0.18 eV higher at Rb2. Energies are counted from the vacancy's lowest form. The vacancy's lowest hops are one from Rb3 to Rb3, of 5.07 Å, with its saddle at 0.14 eV in the smaller cell; one from Rb1 to Rb2, of 4.46 Å in the ac plane, at 0.20 eV; one from Rb3 to Rb2, of 4.76 Å, at 0.22 eV in the smaller cell; one from Rb3 to Rb3, of 5.31 Å along b, at 0.25 eV in the smaller cell; one from Rb1 to Rb2, of 4.96 Å, at 0.32 eV. A saddle that is given only for the smaller cell couldn't be followed into the larger. Of 14 candidate hops, 9 were followed to a saddle. As the potential relaxes them, without DFT, the hops that it followed to a saddle cross the crystal along b at 0.14 eV, which fails a check and may be far off. That figure doesn't count as a value. Every barrier, place, length and energy here, but the perfect crystal's, comes from structures that the learned potential relaxed and DFT didn't. Within one search, any second potential only recalculates the energies, with no atom moved, and its figures aren't given here.", "The remaining notes are on the crystal's structure and ground state.", "The magnetic order is undecided, since the lowest states are too close to rank with confidence. DFT often gives a metal weak moments that the real one lacks, so this one's may not be real."]}, "run_times": {"this_calculation": ["The learned potential PET-OMat, relaxations and nudged elastic bands for a vacancy's hops, then single points of the smaller cell in MACE-MPA-0 (71 atoms, at least 9 paths, minima and saddles relaxed again with 287 atoms): 3.0 min on 16 vCPUs (AMD EPYC)."]}}